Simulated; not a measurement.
{"formula": "BaCuPuO5", "space_group": "C2/c", "property": "magnetic ground state among collinear orders", "method": {"name": "r²SCAN+U (U = 1 eV on Pu)", "program": "dft", "known_error": "Our tests don't give its error for the magnetic order of a compound of Np or Pu, and it can choose the wrong order, or give one to a crystal that really has none."}, "notes": ["The moments are spins alone, and a site's is that within a sphere whose radius is about 0.4 of its atom's shortest bond.", "A label such as O1 counts that element's sites, in the structure's order.", "The values with spin–orbit coupling rest on a further run, with no atom moved and the spins started along c. All the others leave it out. A small change in an actinide's spin doesn't show that the coupling matters little.", "The moments on plutonium are the spins alone, without the orbital moment, which opposes the spin and is usually as large or larger. The real moments on plutonium, and their order, may be quite different, or they may vanish.", "With spin–orbit coupling a gap in r²SCAN+U is usually too narrow, so it needn't be nearer the real one than the gap without."], "caution": "Some of these results are doubtful; see the notes after them.", "values": {"magnetic_order": "antiferromagnetic", "kind_of_order_is_decided_in_this_method": true, "net_moment_μB_per_formula_unit": 0.0, "site_moments_μB": {"Cu": [0.55, -0.55], "Pu": [2.14, -2.14], "O1": [0.07, -0.07], "O2": [0.18, -0.18], "O3": [0.11, -0.11]}, "with_spin_orbit": {"sizes_of_spin_moments_μB": {"Cu": 0.55, "Pu": 1.95, "O": {"from": 0.05, "to": 0.16}}}, "without_it_on_the_same_k_points": {"sizes_of_spin_moments_μB": {"Cu": 0.55, "Pu": 2.14, "O": {"from": 0.07, "to": 0.18}}}, "list_of_orders": [{"order": "the ground state's order (spins opposed in all of the Cu–Pu pairs at 3.70 Å, none at 3.78 Å, none of the Pu–Pu pairs at 3.94 Å and all of the Cu–Cu pairs at 4.44 Å)", "energy_meV_per_magnetic_atom": -19.1}, {"order": "Cu opposed to Pu (spins opposed in all of the Cu–Pu pairs at 3.70 Å, all at 3.78 Å, none of the Pu–Pu pairs at 3.94 Å and none of the Cu–Cu pairs at 4.44 Å)", "energy_meV_per_magnetic_atom": 0}, {"order": "spins opposed in half of the Cu–Pu pairs at 3.70 Å, none at 3.78 Å, all of the Pu–Pu pairs at 3.94 Å and half of the Cu–Cu pairs at 4.44 Å", "energy_meV_per_magnetic_atom": 8.3}]}, "structure": {"cell": {"a": 6.614, "b": 9.958, "c": 7.904, "beta": 108.63}, "sites": [["Ba", "4e", 0, 0.3305, 0.25], ["Cu", "4e", 0, 0.6822, 0.25], ["Pu", "4a", 0, 0, 0], ["O", "4e", 0, 0.0704, 0.25], ["O", "8f", 0.0724, 0.196, 0.5924], ["O", "8f", 0.19, 0.4484, 0.923]], "relaxed_in": "r²SCAN+U (U = 1 eV on Pu)", "starting_structure": "a calculated one from the Alexandria database"}, "ground_state": {"method": "r²SCAN+U", "program": "dft", "energy_above_hull_meV_per_atom": 163}, "notes_on_the_results": {"notes": ["By their coarse meshes of k-points, the list's energies can be several meV off.", "Spins are opposed in half of the Cu–Pu pairs at 3.73 Å and in none of the Pu–Pu pairs at 3.95 Å. The spins form alternating (1 0 −2) layers, 1.9 Å apart. The pairs that O bridges at over 140° are Pu–O–Pu at 3.95 Å (141°), all parallel.", "This is the lowest state found from 17 collinear starts. The list's distances and energies, per Cu or Pu atom, are from rougher runs with fewer k-points, on the structure relaxed from parallel spins. With the two compared states relaxed and with the full k-points, this state lies 25 meV per Cu or Pu atom below the state that parallel spins led to. Some spins of a parallel start turned over by themselves, so there is no relaxed parallel state to compare with. The list leaves out further states, from +19.5 up.", "The electrons with a U may settle in several states, and this is the lowest that a search found in this cell.", "The ground state's band edges weren't searched for again with spin–orbit coupling, so its gap with that may be too wide.", "The crystal has moments on Cu, which has no U, and in our tests on such compounds the gap in r²SCAN+U was typically a third of HSE06's."]}}